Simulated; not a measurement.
{"material": "amorphous SiO₂/largely crystalline HfO₂ with an oxide layer of 75% Sn and 25% Na", "family": "dipole layers between amorphous silica and largely crystalline hafnia", "design": {"dopant": "Na", "codopant": "Sn", "share": 75}, "added_cations_1e14_per_cm2": {"Na": 1.81, "Sn": 5.44}, "method": "Learned potentials made this structure. NEP89 quenched the two films, and PET-MAD relaxed them, and then, with every mass set to 25 u, melted the middle of the stack at 5000 K, held it at 3200 K for 4.5 ps, cooled it to 1400 K in 9 ps and then to 100 K, and relaxed it. r²SCAN at 500 eV (PAW, Γ point, dipole correction) then relaxed it for up to 12 steps, towards 0.12 eV/Å. Atoms tagged 0 stayed where the potentials put them, and those tagged 2 moved as one body. The undoped stacks' and crystalline oxides' values were calculated beforehand in the DFT code, with the same PAW files. A threshold shift is the vacuum step of a blank, which is the same stack with a layer of HfO₂, less this stack's.", "check_against_measurements": "This method missed its check: for six elements, differences between mean shifts were 0.32 V off, where 0.25 was allowed and predicting no change gives 0.44. That supports a large change's direction, and not its size. The other quantities are unchecked. No measured shift was compared for Na. No measured shift was compared for Sn.", "limits": "There is no silicon channel, gate metal or fixed charge, and the layer was put at the interface by hand. The potentials have no explicit long-range electrostatics. PET-MAD's energies favour large dipoles more than r²SCAN's do, so it probably exaggerates differences between layers. The slab's free faces can set its gap. The melt's height is fixed by an assumed volume for each oxide, which the added thickness mostly repeats.", "note": "This is one small glass. Its step scatters from glass to glass by 0.6 to 1.2 V, depending on the layer, so only the mean of many is a prediction. A state's shares are as the DFT code divides it among the atoms, and another division would give other shares.", "zero_of_the_shifts": "The blank only adds HfO₂ to HfO₂, which should shift nothing, yet its vacuum step lies 0.26 ± 0.05 V from that of the stack with no layer, for an unknown cause. So the zero of these shifts is unsure by about that much, and those from the blank were mostly more negative than the measured ones.", "threshold_shift_of_all_cells_V": {"mean": -0.454, "standard_error": 0.077, "cells": 123, "mean_from_the_stack_with_no_layer": -0.196}, "r2SCAN": {"vacuum_step_hafnia_less_silica_eV": -0.923, "slab_gap_eV": 2.385, "highest_filled_state_shares": {"O": 0.94, "Si": 0.0, "Hf": 0.05, "Sn": 0.0, "Na": 0.0}, "lowest_empty_state_shares": {"O": 0.6, "Si": 0.01, "Hf": 0.02, "Sn": 0.36, "Na": 0.01}, "threshold_shift_V": -0.084, "largest_force_left_eV_per_angstrom": 0.065, "dopants": {"Na": {"effective_coordination_number": 4.28, "oxygen_bond_angstrom": 2.352, "share_of_its_oxygens_on_Si": 0.11, "share_of_its_oxygens_on_Hf": 0.78}, "Sn": {"effective_coordination_number": 4.8, "oxygen_bond_angstrom": 2.023, "share_of_its_oxygens_on_Si": 0.43, "share_of_its_oxygens_on_Hf": 0.43}}, "Si_O_Si_bridges": 42, "oxygens_on_one_Si": 12, "O_O_bonds": 0}, "structure_from_the_learned_potentials": {"cell_angstrom": [10.5, 10.5, 29.0], "elements": "O Si O Si O O O O O O Si O Si O O O O Si O Si O O O Si O O Si O O O O Si Si Si O O Si O Si O O O O O O O Si Si Si O Si O Si Si O Si O O O O Si O Si Si O O O O O O Si O O Hf O O Hf Hf Hf Hf O Hf O O Hf O Hf Hf Hf Hf O Hf O O O Hf O O Hf Hf O O O O O O O O O O O Hf Hf O O O O O Hf O Hf Hf O Hf Hf O O O Hf O O O O O O O Hf O O O O O O O O O O Sn Na O Sn Na O Sn Sn O O O O O Sn Sn O O O", "tags": "011100111010010010100100011001100000111000110001110100000111101111111011211212222112122221111221122112222122121211212221211211122221121111121211111111111111111111111", "positions_angstrom": [[3.092, 1.121, 7.539], [0.395, 8.826, 11.268], [5.407, 5.82, 9.657], [6.009, 10.47, 10.182], [2.183, 6.984, 5.747], [3.866, 6.94, 7.788], [1.561, 2.206, 9.519], [10.399, 7.719, 10.204], [2.78, 1.024, 11.489], [9.058, 6.115, 8.457], [2.921, 10.094, 10.693], [5.565, 9.463, 7.38], [1.804, 0.98, 8.504], [7.104, 5.764, 11.836], [3.583, 2.873, 5.724], [0.832, 9.074, 6.386], [8.74, 0.626, 12.765], [8.568, 6.41, 6.946], [2.089, 10.124, 9.304], [7.041, 9.083, 7.942], [3.903, 4.361, 8.022], [10.281, 8.388, 12.692], [1.005, 6.893, 8.059], [4.42, 4.039, 6.507], [9.868, 6.897, 6.057], [1.725, 6.045, 12.394], [7.223, 0.088, 13.028], [9.535, 0.22, 5.378], [8.294, 2.97, 8.007], [0.323, 1.972, 11.905], [4.48, 9.908, 10.321], [8.001, 0.454, 5.91], [0.483, 0.132, 6.112], [3.167, 1.306, 5.933], [6.786, 10.088, 5.173], [8.024, 4.979, 6.324], [1.79, 5.169, 11.038], [9.45, 5.062, 12.923], [7.881, 5.3, 13.201], [7.524, 7.674, 7.188], [7.779, 2.079, 5.732], [0.487, 0.898, 7.559], [6.896, 9.224, 9.555], [6.963, 4.035, 13.747], [7.997, 10.326, 7.44], [5.934, 3.531, 6.714], [3.774, 6.914, 6.144], [7.553, 2.45, 9.418], [1.724, 2.211, 11.136], [2.04, 8.961, 11.471], [7.532, 3.424, 6.656], [5.064, 6.464, 14.292], [3.947, 5.738, 8.895], [5.308, 9.598, 5.783], [4.627, 8.132, 5.432], [0.841, 7.464, 6.535], [4.285, 0.281, 5.366], [4.836, 4.469, 11.825], [6.405, 0.402, 11.678], [10.214, 10.211, 10.791], [9.581, 1.044, 11.45], [4.343, 5.45, 5.679], [10.456, 6.453, 9.213], [6.063, 4.94, 10.853], [6.882, 3.719, 10.175], [0.422, 5.192, 10.136], [2.207, 3.686, 11.526], [2.863, 5.843, 10.05], [8.714, 1.824, 10.346], [1.712, 0.873, 5.301], [9.264, 3.257, 16.816], [4.666, 2.745, 14.44], [3.717, 3.135, 21.821], [6.671, 8.355, 18.407], [5.762, 3.065, 18.774], [8.918, 8.381, 23.775], [1.276, 8.488, 18.5], [10.215, 3.13, 23.403], [2.303, 8.382, 22.302], [4.967, 3.13, 23.405], [6.438, 10.13, 22.013], [6.456, 1.19, 18.592], [3.414, 4.858, 15.466], [8.967, 6.629, 21.818], [9.311, 10.26, 19.684], [8.917, 1.383, 23.775], [10.214, 6.63, 23.403], [10.216, 10.129, 23.404], [7.552, 1.38, 22.3], [9.131, 6.671, 16.352], [7.811, 8.339, 20.072], [4.037, 3.195, 19.826], [8.576, 2.18, 15.812], [8.967, 10.129, 21.818], [3.669, 8.383, 23.779], [6.568, 4.841, 18.399], [7.84, 4.86, 20.168], [3.668, 4.887, 23.779], [2.302, 4.883, 22.304], [3.796, 6.54, 19.669], [7.634, 8.216, 16.316], [0.859, 4.88, 23.826], [3.668, 1.384, 23.778], [8.918, 4.882, 23.776], [1.19, 6.632, 22.014], [5.394, 6.554, 17.768], [8.968, 3.131, 21.817], [6.111, 8.38, 23.823], [7.865, 1.395, 20.144], [6.44, 3.13, 22.014], [9.297, 4.718, 16.161], [4.966, 10.13, 23.404], [1.547, 1.389, 18.227], [4.764, 8.424, 15.75], [6.11, 1.38, 23.826], [5.103, 8.173, 19.822], [1.189, 3.131, 22.016], [1.189, 10.132, 22.015], [7.553, 4.88, 22.3], [2.572, 1.46, 20.057], [2.302, 1.382, 22.304], [9.314, 6.597, 19.721], [2.77, 7.056, 17.803], [7.552, 8.381, 22.3], [4.008, 9.954, 19.724], [2.693, 4.895, 20.235], [2.531, 8.305, 20.154], [3.717, 10.132, 21.82], [4.966, 6.63, 23.404], [6.438, 6.63, 22.013], [3.718, 6.633, 21.819], [7.939, 6.461, 18.159], [7.125, 8.985, 13.26], [0.86, 8.381, 23.827], [10.43, 1.473, 19.803], [10.378, 4.931, 19.714], [9.398, 3.244, 19.785], [5.061, 1.161, 20.025], [2.459, 1.506, 16.346], [0.86, 1.38, 23.827], [3.016, 3.228, 18.119], [6.11, 4.879, 23.825], [10.355, 7.147, 17.858], [5.424, 9.956, 18.178], [6.356, 1.31, 9.284], [2.68, 10.037, 18.206], [0.196, 10.181, 17.998], [4.848, 4.585, 13.776], [9.001, 10.394, 16.135], [7.894, 6.477, 14.362], [4.033, 6.623, 16.272], [4.031, 10.378, 16.276], [5.513, 1.621, 16.689], [0.132, 6.593, 13.363], [6.44, 7.922, 14.718], [7.925, 10.172, 18.195], [0.084, 2.759, 17.575], [8.188, 3.334, 18.087], [6.686, 0.783, 14.357], [0.201, 7.109, 15.211], [3.837, 2.933, 16.337], [6.665, 2.552, 15.274], [5.15, 5.077, 19.844], [10.387, 8.457, 19.989], [6.009, 4.226, 16.373]]}, "structure_after_r2SCAN": {"cell_angstrom": [10.5, 10.5, 29.0], "elements": "O Si O Si O O O O O O Si O Si O O O O Si O Si O O O Si O O Si O O O O Si Si Si O O Si O Si O O O O O O O Si Si Si O Si O Si Si O Si O O O O Si O Si Si O O O O O O Si O O Hf O O Hf Hf Hf Hf O Hf O O Hf O Hf Hf Hf Hf O Hf O O O Hf O O Hf Hf O O O O O O O O O O O Hf Hf O O O O O Hf O Hf Hf O Hf Hf O O O Hf O O O O O O O Hf O O O O O O O O O O Sn Na O Sn Na O Sn Sn O O O O O Sn Sn O O O", "tags": "011100111010010010100100011001100000111000110001110100000111101111111011211212222112122221111221122112222122121211212221211211122221121111121211111111111111111111111", "positions_angstrom": [[3.092, 1.121, 7.539], [0.418, 8.817, 11.267], [5.402, 5.796, 9.672], [6.023, 10.464, 10.189], [2.183, 6.984, 5.747], [3.866, 6.94, 7.788], [1.559, 2.203, 9.518], [10.391, 7.747, 10.182], [2.751, 1.017, 11.497], [9.058, 6.115, 8.457], [2.925, 10.097, 10.695], [5.565, 9.463, 7.38], [1.804, 0.98, 8.504], [7.114, 5.726, 11.852], [3.583, 2.873, 5.724], [0.832, 9.074, 6.386], [8.774, 0.588, 12.759], [8.568, 6.41, 6.946], [2.11, 10.127, 9.297], [7.041, 9.083, 7.942], [3.903, 4.361, 8.022], [10.302, 8.36, 12.685], [1.005, 6.893, 8.059], [4.42, 4.039, 6.507], [9.868, 6.897, 6.057], [1.742, 6.038, 12.408], [7.27, 0.02, 13.025], [9.535, 0.22, 5.378], [8.294, 2.97, 8.007], [0.312, 2.017, 11.902], [4.49, 9.929, 10.341], [8.001, 0.454, 5.91], [0.483, 0.132, 6.112], [3.167, 1.306, 5.933], [6.786, 10.088, 5.173], [8.024, 4.979, 6.324], [1.801, 5.177, 11.042], [9.484, 5.022, 12.888], [7.915, 5.237, 13.196], [7.524, 7.674, 7.188], [7.779, 2.079, 5.732], [0.487, 0.898, 7.559], [6.898, 9.216, 9.552], [7.025, 3.958, 13.746], [7.997, 10.326, 7.44], [5.934, 3.531, 6.714], [3.774, 6.914, 6.144], [7.564, 2.441, 9.42], [1.719, 2.222, 11.134], [2.064, 8.938, 11.455], [7.532, 3.424, 6.656], [5.157, 6.378, 14.311], [3.947, 5.738, 8.895], [5.308, 9.598, 5.783], [4.627, 8.132, 5.432], [0.841, 7.464, 6.535], [4.285, 0.281, 5.366], [4.86, 4.426, 11.851], [6.446, 0.357, 11.685], [10.282, 10.228, 10.806], [9.603, 1.043, 11.452], [4.343, 5.45, 5.679], [10.454, 6.464, 9.215], [6.068, 4.914, 10.867], [6.896, 3.706, 10.177], [0.426, 5.215, 10.149], [2.23, 3.692, 11.507], [2.866, 5.858, 10.051], [8.72, 1.796, 10.34], [1.712, 0.873, 5.301], [9.331, 3.152, 16.815], [4.726, 2.657, 14.446], [3.778, 3.027, 21.842], [6.735, 8.257, 18.425], [5.822, 2.964, 18.79], [8.979, 8.273, 23.797], [1.335, 8.388, 18.519], [10.276, 3.022, 23.425], [2.364, 8.275, 22.324], [5.028, 3.023, 23.427], [6.499, 10.023, 22.035], [6.511, 1.089, 18.613], [3.492, 4.776, 15.486], [9.028, 6.522, 21.839], [9.375, 10.153, 19.707], [8.979, 1.275, 23.797], [10.276, 6.522, 23.425], [10.277, 10.022, 23.426], [7.613, 1.273, 22.321], [9.194, 6.567, 16.376], [7.877, 8.228, 20.088], [4.099, 3.097, 19.847], [8.635, 2.085, 15.804], [9.028, 10.021, 21.84], [3.73, 8.276, 23.8], [6.633, 4.734, 18.409], [7.895, 4.747, 20.18], [3.729, 4.779, 23.801], [2.363, 4.776, 22.325], [3.849, 6.433, 19.7], [7.701, 8.121, 16.327], [0.92, 4.773, 23.847], [3.729, 1.276, 23.8], [8.979, 4.774, 23.798], [1.251, 6.525, 22.036], [5.484, 6.447, 17.748], [9.03, 3.023, 21.839], [6.172, 8.272, 23.845], [7.93, 1.299, 20.158], [6.501, 3.022, 22.036], [9.366, 4.62, 16.168], [5.027, 10.022, 23.426], [1.617, 1.287, 18.246], [4.848, 8.343, 15.764], [6.172, 1.272, 23.848], [5.168, 8.059, 19.828], [1.25, 3.023, 22.038], [1.25, 10.025, 22.037], [7.614, 4.773, 22.322], [2.63, 1.37, 20.075], [2.363, 1.274, 22.325], [9.38, 6.483, 19.745], [2.848, 6.969, 17.813], [7.613, 8.273, 22.322], [4.073, 9.845, 19.741], [2.756, 4.791, 20.248], [2.595, 8.204, 20.172], [3.778, 10.024, 21.841], [5.027, 6.522, 23.425], [6.5, 6.522, 22.034], [3.779, 6.526, 21.841], [8.016, 6.349, 18.172], [7.174, 8.917, 13.255], [0.921, 8.273, 23.849], [10.493, 1.37, 19.814], [10.429, 4.812, 19.737], [9.442, 3.126, 19.814], [5.124, 1.055, 20.042], [2.511, 1.417, 16.35], [0.921, 1.272, 23.849], [3.089, 3.112, 18.133], [6.172, 4.772, 23.847], [10.427, 7.038, 17.868], [5.484, 9.852, 18.196], [6.361, 1.306, 9.291], [2.743, 9.945, 18.224], [0.254, 10.072, 18.016], [4.909, 4.505, 13.804], [9.111, 10.298, 16.184], [7.953, 6.406, 14.365], [4.109, 6.547, 16.285], [4.073, 10.275, 16.289], [5.573, 1.522, 16.701], [0.13, 6.565, 13.36], [6.51, 7.853, 14.728], [7.989, 10.064, 18.219], [0.149, 2.63, 17.554], [8.258, 3.227, 18.088], [6.724, 0.704, 14.355], [0.249, 7.04, 15.212], [3.899, 2.829, 16.345], [6.725, 2.459, 15.285], [5.213, 4.988, 19.838], [10.454, 8.348, 20.01], [6.087, 4.118, 16.375]]}, "run_times": ["melt and quench of 2 cells with the learned potential PET-MAD, 64 runs (165 atoms): 2,116 to 9,102 s each on 4 vCPUs (AMD EPYC, Intel Xeon).", "r²SCAN relaxation, 128 runs (165 atoms): 138 to 1,027 s each on 16 vCPUs (AMD EPYC, Intel Xeon).", "HSE06 single point, 4 runs (165 atoms): 750 to 912 s each on 16 vCPUs (Intel Xeon)."]}